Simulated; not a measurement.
{"formula": "K2(OH)Br", "space_group": "P2_1/m", "property": "point defect", "of": {"defect": "interstitial K"}, "method": {"name": "HSE06 supercell at one k-point, with the atoms held where r²SCAN left them after a search in PBEsol, and corrected for its size", "program": "VASP 6.6.1, with our DFT code for the band gap and the permittivities, and pydefect 0.10.1 for the correction"}, "notes": ["Charges from +1 to −1 were calculated, in a supercell of 50 atoms whose images lie 10.0 Å apart. There, at one mean-value k-point, away from Γ, VASP relaxed six defect structures with PBEsol, and then, with r²SCAN, the best at each charge that the defect held. A relaxation stops, often at its first step in the second functional, once it is predicted to gain under 4 meV more in the first or 8 meV in the second, and that gain is counted. One that runs out of steps may have up to 50 meV left. The size correction (after Kumagai and Oba) uses a static permittivity of 5.4 to 6.2 by axis.", "Only its likeliest places were calculated, so a lower one may have been missed. Only the nearest neighbours are listed, so longer bonds may be left out.", "The remaining notes are on the crystal's structure and ground state.", "The gap in r²SCAN is typically 20 to 30% too narrow, by our tests."], "caution": "Some of these results are doubtful; see the notes after them.", "values": {"host_band_gap_eV": 5.17, "stable_charges": [1, 0], "transition_levels": [{"charges": "+1/0", "above_valence_band_eV": 4.99, "below_conduction_band_eV": 0.18, "kind": "shallow donor"}]}, "structure": {"cell": {"a": 6.71, "b": 4.248, "c": 8.47, "beta": 108.15}, "sites": [["K", "2e", 0.205, 0.25, 0.3818], ["K", "2e", 0.2098, 0.25, 0.966], ["O", "2e", 0.8135, 0.25, 0.8281], ["H", "2e", 0.6622, 0.25, 0.7887], ["Br", "2e", 0.6784, 0.25, 0.3]], "relaxed_in": "r²SCAN", "starting_structure": "a calculated one from the Materials Project"}, "ground_state": {"method": "r²SCAN", "program": "our DFT code", "energy_above_hull_meV_per_atom": 3, "magnetic_order": "none"}, "notes_on_the_results": {"notes": ["VASP then ran HSE06 on two of the defect's structures and on the perfect cell, with the atoms held. Those are the states that were stable in r²SCAN or might become so, and the hybrid hasn't tested any other charge. The valence-band top is the perfect cell's highest level, moved by r²SCAN's step from its k-point to the true top, and the gap of 5.2 eV is HSE06's by our DFT code.", "As the Fermi level rises through the gap, the defect's charge goes from +1 to 0. (+1/0) is shallow: no deeper state of its electron was found, and a hydrogen-like model with a calculated band mass of 0.43 free-electron masses binds it by roughly 0.18 eV. No negative state was found to be stable in the gap.", "Counting from the valence-band top, the study from r²SCAN's energies, in the same gap, has (+1/0) shallow, about 0.18 eV from the conduction-band bottom by a hydrogen-like model.", "At a charge of +1, it has 1 O at 2.52 Å and 3 Br at 3.03 Å.", "A shallow level's depth isn't the hybrid's own, since the model takes its mass and permittivity from the study in r²SCAN. HSE06 often makes so wide a gap too narrow, by a few tenths of an eV or, in the widest, by over 2 eV, so levels may lie further from one edge or both than is given, and one just inside the true gap may be missed."], "on_the_method": {"known_error": "This sort of defect wasn't checked systematically, but donors' levels deeper than 0.1 eV were 0.3 eV from measured ones on average, and anion vacancies' 0.5 eV."}}, "run_times": {"this_property": ["Our DFT code, r²SCAN single point (10 atoms, 36 k-points): 10 s on 4 vCPUs (Intel Xeon).", "Our DFT code, HSE06 single point with band energies (10 atoms, 30 k-points, bands at 3 k-points): 43 s on 16 vCPUs (Intel Xeon).", "Our DFT code, r²SCAN single point with band energies (10 atoms, 96 k-points, bands at 4 k-points): 13 s on 4 vCPUs (Intel Xeon).", "Our DFT code, r²SCAN DFPT Γ-point phonons, permittivity and Born charges with their ground state (10 atoms, 36 k-points, further k-points of its own for the field's response): 19 s on 16 vCPUs (AMD EPYC).", "pydefect, finite-size charge corrections, 8 runs: 2 to 3 s each on 4 vCPUs, summing to 17 s.", "Its runs, timed or not, include those on the perfect crystal, and the semilocal search for the defect's structures."]}}